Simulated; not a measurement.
{"formula": "Mg6ZnGa", "space_group": "I4/mmm", "property": "electric field gradients and quadrupole couplings", "method": {"name": "r²SCAN", "program": "dft", "known_error": "In our tests on 74 crystals, 83 quadrupole couplings of various elements lay typically 10% from the measured ones, and within 25% four times in five, though small ones can be far off."}, "notes": ["The gradients are for atoms at rest. Vzz is the tensor's principal value of largest size. A coupling is the size of eQVzz/h, for the isotope's tabulated quadrupole moment Q (Stone, IAEA, INDC(NDS)-0833, 2021). A site's number counts its element's sites in the structure's order."], "caution": "Some of these results are doubtful; see the notes after them.", "structure": {"cell": {"a": 4.396, "c": 16.809}, "sites": [["Mg", "4e", 0, 0, 0.2491], ["Mg", "8g", 0, 0.5, 0.1104], ["Zn", "2a", 0, 0, 0], ["Ga", "2b", 0, 0, 0.5]], "relaxed_in": "r²SCAN", "starting_structure": "a calculated one from the Alexandria database"}, "values": {"sites": {"Mg1": {"Vzz_1e21_V_per_m2": -0.11, "asymmetry": 0.0, "isotope": "25Mg", "quadrupole_coupling_size_MHz": 0.549, "highest_NQR_line_MHz": 0.165}, "Mg2": {"Vzz_1e21_V_per_m2": 0.08, "asymmetry": 0.47, "isotope": "25Mg", "quadrupole_coupling_size_MHz": 0.37, "highest_NQR_line_MHz": 0.107}, "Zn": {"Vzz_1e21_V_per_m2": -0.83, "asymmetry": 0.0, "isotope": "67Zn", "quadrupole_coupling_size_MHz": 2.45, "highest_NQR_line_MHz": 0.735}, "Ga": {"Vzz_1e21_V_per_m2": -2.13, "asymmetry": 0.0, "Vzz_axis": "along c", "isotope": "69Ga", "quadrupole_coupling_size_MHz": 8.83, "highest_NQR_line_MHz": 4.41}}}, "ground_state": {"method": "r²SCAN", "program": "dft", "energy_above_hull_meV_per_atom": 54, "magnetic_order": "none"}, "notes_on_the_results": {"notes": ["At Ga, a coarser mesh of k-points changes the gradient by 7%.", "By Löwdin's projections, Ga's p orbital along the axis of Vzz holds 1.28 electrons, and the two across it 1.21 each on average. These counts move charge from anions to cations, so they compare only between sites with like neighbours, and to about 0.03 electron. In our tests an imbalance of under 0.2 electron followed the gradient poorly.", "At Mg1, Mg2 and Zn, a coarser mesh of k-points may change the gradient by up to a quarter, or by 0.04 × 10²¹ V/m² where it is small."]}, "run_times": {"this_property": ["r²SCAN single point with electric field gradients (8 atoms, 2,700 k-points): 12 s on 16 vCPUs (AMD EPYC).", "r²SCAN single point with electric field gradients (8 atoms, 1,125 k-points): 15 s on 4 vCPUs (AMD EPYC).", "r²SCAN single point (8 atoms, 512 k-points): 14 s on 4 vCPUs (AMD EPYC).", "Together these used 5.1 vCPU-minutes."]}}